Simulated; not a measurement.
{"case": "Se in place of Si at the interface of WSi₂(110) on Si(111)", "method": "The results below are calculated by density functional theory, and not measured. Each follows the name of its functional. The learned potential PET-MAD relaxed 247 starting structures. From its lowest, undistorted sites and displacements of the best, r²SCAN in our DFT code (PAW, 500 eV, Gaussian smearing of 0.1 eV) relaxed 25 to 0.02 eV/Å on a shifted 3×3 k-mesh, and gave the listed sites' values on 6×6. The slab has a dipole correction. Its two ends are held, at the distance that PET-MAD's relaxation or else the clean cell gave, unless r²SCAN's stress across it was over 0.3 GPa and so reset that. HSE06, also in our DFT code, ran on the whole cell at r²SCAN's structures. Its value is its difference from r²SCAN on 4×4, added to r²SCAN's. Taking that on 3×3 instead moves the energies and shifts that are given by up to 0.02 eV. For 5 of HSE06's sites our DFT code warned that a state with a gap or unpaired electrons might lie lower, which wasn't pursued. Band edges are the bulk crystal's in the same functional, placed in the cell by the potential at its atoms. For the lower density, only each region's lowest site, and any undistorted rival of a distorted one, were relaxed again by r²SCAN in a wider cell, with spin where they had it and values on 3×3. The meshes leave a change of under about 0.03 eV between the densities unresolved. A site has spin only where a moment is given. Nothing has spin–orbit coupling.", "check_against_measurements": "This method failed its check against measurements: r²SCAN missed 14 segregation and partition energies at silicides and germanides by 0.46 eV (root mean square), against 0.28 eV for guessing zero, though nearly all of those rest on one study each and about half weren't at equilibrium. Its shifts at the lowest site missed 22 measured changes in the effective barrier, mostly at unknown densities of dopant, by 0.26 eV, against 0.29 eV for guessing no change, and had the right sign for only 11 of the 15 that were 0.1 eV or more. No measurement tested the segregation energy from the semiconductor's interior, which site is lowest, the barriers themselves, or any value in HSE06 or at the lower density.", "numerical_checks": "In 24 cases at contacts, r²SCAN single points in VASP came within 0.08 eV of our DFT code's for one segregation energy each and any shift, and a finer k-mesh moved those by up to 0.04 eV. A longer search found no lower site for that energy but for a form of Se in Si that only a dense sheet can take. A slab thinner by a fifth moved four dopants' energies at one contact by up to 0.07 eV from the semiconductor's interior and 0.13 eV from the metal's.", "limits": "This is one ordered interface at 0 K, with one dopant atom in each cell. It has no steps, dislocations, vacancies, clusters or second phases, which can dominate a real sample, and nothing tests whether so much of the dopant would dissolve.", "interface": "Calculated figures here are r²SCAN's, unless another method is named. WSi₂ (C11b, space group I4/mmm, with a = 3.21 and c = 7.80 Å before straining) is laid with its (110) face on Si(111), and its [0 0 1] direction along the semiconductor's [1 −1 0]. The semiconductor has r²SCAN's own lattice, and the contact is strained to fit it, by −1.3% along that direction and −2.1% across it. That leaves it under a mean compression of 7.7 GPa, which a relaxed film lacks. That stress raises a dopant's energy inside the contact by about 0.24 eV for each 5 Å³ that it adds, and does the opposite for one that shrinks the crystal. This orientation was picked because it fits a small cell, and needn't be the one in which a real film grows. The Si ends in a plane of 4 Si, with 1 bond between those atoms. The next plane has 1 Si, and the one over it 6 Si and 3 W. At the interface, 1 Si lies off the contact's own sites, and is counted with it. The bonds from the semiconductor to the contact, up to 1.2 times the sum of the covalent radii, are 4 Si–W of 2.58 to 2.68 Å and 3 Si–Si of 2.31 to 2.55 Å. The slab has 29 Å of the semiconductor under 16 Å of the contact. The contact's far face is held on the strained crystal's sites, and is bare. Hydrogen closes every bond of the semiconductor's far face. The learned potential PET-MAD searched over where each crystal ends and how the two lie, with single atoms of W and Si added or removed, and r²SCAN relaxed 7 of its lowest structures. The lowest of those was taken. Short anneals with that potential then found no lower arrangement of the same atoms. The search may have missed a lower structure, and kept only abrupt ones, so any mixing or further reaction of the two crystals is left out. The structure wasn't compared with a measured one.", "definitions": "The segregation energy is that of the cell with Se on the lowest site found at the interface, less that with it on the lowest found in one side's interior, both in place of Si. It is negative where the dopant prefers the interface, which reaches from about 3.9 Å under the boundary to 3.3 Å over it. The boundary is the height at which Si, below, meets WSi₂. The energies in sites count from that lowest site at the interface. Every cell is neutral and has one dopant, so in an interior too the dopants form a sheet. Its carriers can pass to the other side, 1 to 2 nm away, so that reference isn't a bulk crystal's at a set Fermi level. The shift is the doped cell's barrier for electrons less the clean cell's, from the electrostatic potential at the deep atoms of each side, so that it includes any band bending in the first 1 to 2 nm. The barrier for holes changes by as much the other way. A barrier lies between the Fermi level and a band edge of bulk Si, and is negative where the Fermi level is in that band. Se was also tried in place of W or as an interstitial, with DFT only where the potential put that near the lowest. Sites that replace different atoms are compared at the chemical potentials that the crystals Si and WSi₂ set.", "warnings": ["Some of these results are doubtful; see the notes after them."], "dopant_density_in_1e14_per_cm2": 1.95, "segregation_energy_eV": {"from the interior of Si": {"r2SCAN": -1.85, "HSE06": -1.98}, "from the interior of WSi₂": {"r2SCAN": -3.25, "HSE06": -3.31}}, "electron_barrier_shift_eV": {"r2SCAN": -0.05, "HSE06": -0.06}, "lowest_site_at_the_interface": {"relaxed_in": "r2SCAN", "place": "the second atomic layer of Si", "sort": "in place of Si", "height_over_the_boundary_A": -1.8, "neighbours": "3 Si at 2.30 to 2.50 Å", "replaces_atom": 79, "moved_off_that_site_A": 1.1}, "partition_energy_eV": {"inside WSi₂ less inside Si": {"r2SCAN": 1.41, "HSE06": 1.34}}, "barriers_eV": {"r2SCAN": {"clean": {"for electrons": 0.31, "for holes": 0.47}, "doped": {"for electrons": 0.26, "for holes": 0.52}}, "HSE06": {"clean": {"for electrons": 0.44, "for holes": 0.72}, "doped": {"for electrons": 0.38, "for holes": 0.78}}}, "at_a_lower_density_in_r2SCAN": {"dopant_density_in_1e14_per_cm2": 0.49, "segregation_energy_eV": {"from the interior of Si": -1.83, "from the interior of WSi₂": -2.96}, "electron_barrier_shift_eV": -0.02, "neighbours_at_the_interface": "3 Si at 2.29 to 2.46 Å"}, "sites": [{"relaxed_in": "r2SCAN", "place": "the interior of Si", "sort": "in place of Si", "height_over_the_boundary_A": -16.1, "neighbours": "4 Si at 2.43 to 2.64 Å", "replaces_atom": 35, "counts_as_the_interface": false, "energy_eV": {"r2SCAN": 1.85, "HSE06": 1.98}, "raises_the_upper_ends_levels_against_the_lowers_by_eV": {"r2SCAN": 0.38}}, {"relaxed_in": "r2SCAN", "place": "the third atomic layer of Si", "sort": "in place of Si", "height_over_the_boundary_A": -3.6, "neighbours": "3 Si at 2.46 Å", "replaces_atom": 78, "largest_move_of_another_atom_A": 1.0, "counts_as_the_interface": true, "energy_eV": {"r2SCAN": 1.29, "HSE06": 1.37}, "electron_barrier_shift_eV": {"r2SCAN": -0.33, "HSE06": -0.45}}, {"relaxed_in": "r2SCAN", "place": "the second atomic layer of Si", "sort": "in place of Si", "height_over_the_boundary_A": -1.8, "neighbours": "3 Si at 2.30 to 2.50 Å", "replaces_atom": 79, "moved_off_that_site_A": 1.1, "counts_as_the_interface": true, "energy_eV": {"r2SCAN": 0.0, "HSE06": 0.0}, "electron_barrier_shift_eV": {"r2SCAN": -0.05, "HSE06": -0.06}}, {"relaxed_in": "r2SCAN", "place": "the second atomic layer of Si", "sort": "in place of Si", "height_over_the_boundary_A": -1.8, "neighbours": "3 Si at 2.29 to 2.53 Å", "replaces_atom": 79, "moved_off_that_site_A": 0.6, "counts_as_the_interface": true, "energy_eV": {"r2SCAN": 0.03, "HSE06": 0.04}, "electron_barrier_shift_eV": {"r2SCAN": -0.03, "HSE06": -0.04}}, {"relaxed_in": "r2SCAN", "place": "the second atomic layer of Si", "sort": "in place of Si", "height_over_the_boundary_A": -1.6, "neighbours": "3 Si at 2.32 to 2.44 Å", "replaces_atom": 83, "counts_as_the_interface": true, "energy_eV": {"r2SCAN": 0.49}, "electron_barrier_shift_eV": {"r2SCAN": -0.29}}, {"relaxed_in": "r2SCAN", "place": "the second atomic layer of Si", "sort": "in place of Si", "height_over_the_boundary_A": -1.4, "neighbours": "2 Si at 2.32 to 2.46 Å", "replaces_atom": 71, "an_atom_beside_it_bonds_to_one_beside_its_copy_in_the_next_cell": true, "largest_move_of_another_atom_A": 0.9, "counts_as_the_interface": true, "energy_eV": {"r2SCAN": 0.17}, "electron_barrier_shift_eV": {"r2SCAN": null}}, {"relaxed_in": "r2SCAN", "place": "the first atomic layer of Si", "sort": "in place of Si", "height_over_the_boundary_A": -1.2, "neighbours": "3 Si at 2.35 to 2.50 Å", "replaces_atom": 112, "moved_off_that_site_A": 1.2, "an_atom_beside_it_bonds_to_one_beside_its_copy_in_the_next_cell": true, "largest_move_of_another_atom_A": 1.0, "counts_as_the_interface": true, "energy_eV": {"r2SCAN": 0.45}, "electron_barrier_shift_eV": {"r2SCAN": null}}, {"relaxed_in": "r2SCAN", "place": "the interior of WSi₂", "sort": "in place of Si", "height_over_the_boundary_A": 8.9, "neighbours": "5 W at 2.55 to 2.63 Å", "replaces_atom": 127, "counts_as_the_interface": false, "energy_eV": {"r2SCAN": 3.25, "HSE06": 3.31}}], "change_in_an_electrons_potential_energy": {"about": "In r²SCAN, with the dopant on that lowest site: the median over the other atoms in slices of 4 Å, against the deep atoms of Si.", "height_over_the_boundary_A": [-29, -26, -22, -17, -13, -10, -6, -2, 2, 6, 10, 15], "eV": [0.0, 0.0, 0.0, 0.0, 0.0, -0.01, -0.01, 0.02, 0.04, 0.05, 0.05, 0.05]}, "why_null": ["For a shift in sites: a site's form may exist only in a dense sheet, and no wider cell bore it out."], "structures": {"about": "Cartesian positions in Å, both relaxed in r²SCAN. The doped one has the lowest site at the interface, and began from PET-MAD's relaxed structure. Atoms count from 1.", "cell": [[7.6993, 0.0, 0.0], [-3.8496, 6.6678, 0.0], [0.0, 0.0, 59.8041]], "boundary_z": 37.51, "held_atoms": [1, 2, 8, 9, 15, 16, 22, 23, 29, 30, 31, 32, 119, 120, 121, 122, 123, 124, 131, 132, 133, 134, 135, 136, 143, 144, 145, 146, 147, 148], "clean": ["Si -1.917 3.328 7.995", "Si 0.008 4.440 8.755", "Si 0.008 4.440 11.109", "Si 1.932 5.551 11.896", "Si 1.933 5.552 14.252", "Si -3.842 6.663 15.039", "Si -3.842 6.663 17.396", "Si -3.842 6.662 7.995", "Si 1.932 1.106 8.755", "Si 1.933 1.106 11.110", "Si 3.857 2.218 11.896", "Si 3.858 2.218 14.252", "Si -1.917 3.329 15.039", "Si -1.917 3.329 17.396", "Si 1.932 3.329 7.995", "Si 3.857 4.440 8.755", "Si 3.858 4.440 11.109", "Si -1.917 5.551 11.896", "Si -1.917 5.551 14.253", "Si 0.007 6.663 15.038", "Si 0.007 6.663 17.396", "Si 0.008 6.662 7.995", "Si 5.782 1.106 8.755", "Si 5.782 1.106 11.109", "Si 0.008 2.217 11.896", "Si 0.008 2.218 14.253", "Si 1.932 3.329 15.038", "Si 1.933 3.330 17.395", "H -1.917 3.329 6.500", "H -3.842 6.662 6.500", "H 1.932 3.328 6.500", "H 0.008 6.662 6.501", "Si 1.932 1.108 18.181", "Si 1.932 1.109 20.538", "Si 3.856 2.219 21.325", "Si 3.856 2.220 23.683", "Si -1.920 3.335 24.466", "Si -1.922 3.340 26.822", "Si 0.005 4.444 27.613", "Si 0.004 4.445 29.971", "Si 1.911 5.591 30.746", "Si 0.008 4.441 18.181", "Si 0.008 4.441 20.538", "Si 1.933 5.551 21.326", "Si 1.934 5.550 23.684", "Si -3.841 6.664 24.466", "Si -3.839 6.664 26.823", "Si 1.939 1.096 27.619", "Si 1.947 1.082 29.980", "Si 3.867 2.220 30.745", "Si 5.781 1.107 18.183", "Si 5.781 1.106 20.540", "Si 0.006 2.219 21.325", "Si 0.005 2.219 23.682", "Si 1.929 3.327 24.472", "Si 1.927 3.322 26.831", "Si 3.845 4.443 27.612", "Si 3.831 4.445 29.969", "Si -1.938 5.519 30.772", "Si 3.857 4.441 18.181", "Si 3.858 4.441 20.538", "Si -1.917 5.554 21.322", "Si -1.915 5.556 23.678", "Si 0.010 6.665 24.467", "Si 0.015 6.665 26.824", "Si 5.789 1.119 27.599", "Si 5.799 1.132 29.952", "Si 0.038 2.221 30.750", "Si 1.887 5.627 33.102", "Si 3.840 6.669 33.913", "Si 0.003 0.014 36.265", "Si 1.736 1.448 37.127", "Si 3.879 2.216 33.101", "Si -1.852 3.227 33.946", "Si 5.869 3.005 36.316", "Si -1.022 5.406 37.786", "Si -1.982 5.466 33.137", "Si -0.116 6.657 33.881", "Si 3.622 0.244 36.222", "Si 5.636 0.777 37.225", "Si 0.079 2.212 33.105", "Si 1.988 3.411 33.840", "Si 2.189 3.600 36.156", "Si 4.218 4.480 37.154", "W 4.984 4.603 39.635", "Si 6.257 2.342 39.584", "Si 7.537 0.152 39.631", "W -0.789 5.693 41.884", "Si 0.506 3.461 41.922", "Si 1.779 1.257 41.906", "W 4.990 0.140 44.168", "Si 2.429 4.581 44.174", "Si 3.705 2.371 44.167", "W 4.986 0.156 39.662", "Si 2.445 4.592 39.517", "Si 3.716 2.389 39.593", "W 6.929 1.263 41.903", "Si 4.345 5.689 41.867", "Si 5.622 3.474 41.872", "W 1.144 2.364 44.180", "Si 2.430 0.133 44.178", "Si -0.146 4.594 44.178", "W 1.142 2.345 39.577", "Si 2.429 0.196 39.635", "Si -0.050 4.551 39.697", "W 3.051 3.469 41.887", "Si 4.354 1.252 41.869", "Si 1.788 5.704 41.866", "W 4.992 4.586 44.171", "Si 6.277 2.358 44.178", "Si 7.554 0.147 44.171", "Si 0.308 3.476 37.419", "W 6.917 1.253 46.458", "Si 4.354 5.692 46.459", "Si 5.630 3.482 46.459", "W 1.144 2.364 48.740", "Si 2.431 0.135 48.746", "Si -0.143 4.594 48.747", "W 3.069 3.476 51.020", "Si 4.356 1.247 51.020", "Si 1.782 5.705 51.020", "W 4.994 4.587 53.304", "Si 6.281 2.358 53.304", "Si 7.556 0.148 53.304", "W 3.068 3.476 46.458", "Si 4.355 1.247 46.457", "Si 1.781 5.705 46.459", "W 4.994 4.587 48.739", "Si 6.280 2.358 48.745", "Si 7.556 0.148 48.746", "W -0.780 5.698 51.020", "Si 0.507 3.469 51.020", "Si 1.782 1.260 51.020", "W 4.994 0.142 53.304", "Si 2.431 4.580 53.304", "Si 3.707 2.371 53.304", "W -0.782 5.699 46.459", "Si 0.505 3.470 46.463", "Si 1.782 1.258 46.463", "W 4.994 0.142 48.739", "Si 2.431 4.580 48.745", "Si 3.706 2.371 48.745", "W 6.919 1.253 51.020", "Si 4.356 5.692 51.020", "Si 5.632 3.482 51.020", "W 1.144 2.364 53.304", "Si 2.431 0.135 53.304", "Si -0.143 4.593 53.304"], "doped": ["Si -1.917 3.328 7.828", "Si 0.008 4.440 8.588", "Si 0.045 4.422 10.943", "Si 1.974 5.531 11.730", "Si 2.004 5.517 14.086", "Si -3.768 6.627 14.874", "Si -3.737 6.612 17.232", "Si -3.842 6.662 7.828", "Si 1.932 1.106 8.588", "Si 1.970 1.088 10.943", "Si 3.898 2.198 11.730", "Si 3.928 2.184 14.086", "Si -1.843 3.293 14.874", "Si -1.813 3.279 17.232", "Si 1.932 3.329 7.828", "Si 3.857 4.440 8.588", "Si 3.895 4.422 10.942", "Si -1.876 5.531 11.730", "Si -1.847 5.517 14.087", "Si 0.083 6.627 14.871", "Si 0.113 6.612 17.228", "Si 0.008 6.662 7.828", "Si 5.782 1.106 8.588", "Si 5.819 1.088 10.943", "Si 0.049 2.198 11.731", "Si 0.078 2.183 14.088", "Si 2.007 3.293 14.873", "Si 2.038 3.279 17.231", "H -1.917 3.329 6.333", "H -3.842 6.662 6.333", "H 1.932 3.328 6.333", "H 0.008 6.662 6.333", "Si 2.042 1.054 18.015", "Si 2.073 1.039 20.372", "Si 3.999 2.149 21.165", "Si 4.029 2.134 23.525", "Si -1.735 3.242 24.295", "Si -1.702 3.227 26.648", "Si 0.212 4.339 27.468", "Si 0.239 4.324 29.833", "Si 2.204 5.421 30.549", "Si 0.117 4.389 18.016", "Si 0.147 4.375 20.373", "Si 2.074 5.483 21.166", "Si 2.104 5.468 23.526", "Si -3.665 6.583 24.300", "Si -3.635 6.572 26.656", "Si 2.139 1.002 27.470", "Si 2.165 0.982 29.837", "Si 4.102 2.120 30.569", "Si 5.890 1.054 18.018", "Si 5.920 1.039 20.376", "Si 0.152 2.149 21.152", "Si 0.182 2.135 23.506", "Si 2.104 3.241 24.309", "Si 2.130 3.225 26.669", "Si 4.072 4.339 27.403", "Si 4.104 4.319 29.741", "Si -1.707 5.414 30.618", "Si 3.966 4.388 18.021", "Si 3.996 4.374 20.379", "Si -1.773 5.484 21.162", "Si -1.742 5.471 23.521", "Si 0.184 6.579 24.318", "Si 0.214 6.565 26.680", "Si 5.997 1.011 27.457", "Si 6.034 0.998 29.818", "Si 0.256 2.105 30.639", "Si 2.237 5.426 32.894", "Si 4.088 6.564 33.841", "Si 0.086 -0.186 36.222", "Si 1.707 1.165 37.315", "Si 4.125 2.195 32.922", "Si -1.623 3.164 33.847", "Si 5.938 2.889 36.219", "Si -0.770 5.791 37.794", "Si -1.720 5.398 32.995", "Si 0.266 6.587 33.411", "Se 4.323 -0.598 35.639", "Si 5.726 0.657 37.094", "Si 0.294 2.100 33.008", "Si 2.207 3.237 33.816", "Si 2.343 3.142 36.204", "Si 4.264 4.303 37.143", "W 4.969 4.616 39.660", "Si 6.219 2.366 39.595", "Si 7.497 0.150 39.601", "W -0.807 5.713 41.906", "Si 0.473 3.481 41.913", "Si 1.745 1.274 41.920", "W 4.970 0.151 44.167", "Si 2.405 4.590 44.167", "Si 3.681 2.378 44.166", "W 4.943 0.154 39.592", "Si 2.414 4.593 39.550", "Si 3.671 2.408 39.555", "W 6.890 1.269 41.891", "Si 4.315 5.702 41.869", "Si 5.593 3.488 41.871", "W 1.116 2.372 44.180", "Si 2.407 0.142 44.180", "Si -0.169 4.603 44.181", "W 1.080 2.364 39.596", "Si 2.355 0.211 39.708", "Si -0.150 4.552 39.667", "W 3.021 3.480 41.882", "Si 4.325 1.264 41.854", "Si 1.753 5.717 41.855", "W 4.966 4.594 44.170", "Si 6.253 2.367 44.174", "Si 7.529 0.154 44.173", "Si 0.287 3.450 37.340", "W 6.902 1.259 46.459", "Si 4.338 5.697 46.458", "Si 5.613 3.487 46.458", "W 1.135 2.367 48.741", "Si 2.423 0.138 48.747", "Si -0.152 4.596 48.747", "W 3.069 3.476 51.021", "Si 4.356 1.247 51.021", "Si 1.782 5.705 51.021", "W 4.994 4.587 53.304", "Si 6.281 2.358 53.304", "Si 7.556 0.148 53.304", "W 3.051 3.481 46.457", "Si 4.339 1.252 46.456", "Si 1.765 5.710 46.456", "W 4.985 4.590 48.740", "Si 6.272 2.360 48.745", "Si 7.547 0.151 48.745", "W -0.780 5.698 51.021", "Si 0.507 3.469 51.021", "Si 1.782 1.260 51.021", "W 4.994 0.142 53.304", "Si 2.431 4.580 53.304", "Si 3.707 2.371 53.304", "W -0.799 5.704 46.460", "Si 0.489 3.476 46.464", "Si 1.765 1.264 46.463", "W 4.985 0.144 48.739", "Si 2.423 4.583 48.744", "Si 3.698 2.374 48.744", "W 6.919 1.253 51.021", "Si 4.356 5.692 51.021", "Si 5.632 3.482 51.021", "W 1.144 2.364 53.304", "Si 2.431 0.135 53.304", "Si -0.143 4.593 53.304"]}, "notes_on_the_results": {"warnings": ["On some of the other sites r²SCAN's Fermi level reaches a band edge, which limits their shifts.", "In r²SCAN the fit leaves WSi₂ under a mean pressure of 7.7 GPa, which can move a misfitting dopant's energy there by tenths of an eV from a relaxed film's.", "A form of the main sites' sort that r²SCAN puts up to 0.3 eV lower was set aside, in which an atom beside Se bonds to one beside its copy in the next cell. Where such forms were tried in a wider cell of bulk-like Si, they didn't survive.", "In r²SCAN the segregation energy from WSi₂ changes by +0.29 eV at the lower density, so the main value isn't a lone dopant's."]}, "run_times": ["r²SCAN relaxation in our DFT code, 38 runs (148 atoms): 157 to 490 s each on 16 vCPUs (AMD EPYC, Intel Xeon).", "search of the dopant's sites with the learned potential PET-MAD (148 atoms): 670 s on 16 vCPUs (AMD EPYC).", "r²SCAN single point in our DFT code, 23 runs (148 atoms): 85 to 467 s each on 16 vCPUs (AMD EPYC).", "HSE06 single point in our DFT code, 12 runs (148 atoms): 222 to 471 s each on 32 vCPUs (AMD EPYC).", "r²SCAN relaxation in our DFT code, 5 runs (592 atoms): 929 to 2,847 s each on 60 vCPUs (Intel Xeon).", "r²SCAN single point in our DFT code, 5 runs (592 atoms): 526 to 1,047 s each on 60 vCPUs (Intel Xeon).", "r²SCAN band edges of a bulk crystal in our DFT code, 2 runs (2 atoms): 5 s each on 16 vCPUs (AMD EPYC).", "HSE06 band edges of a bulk crystal in our DFT code (2 atoms): 7 s on 16 vCPUs (AMD EPYC)."]}